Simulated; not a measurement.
{"formula": "Cu3Ga7", "space_group": "Im-3m", "property": "orbital make-up of the electronic states", "method": {"name": "r²SCAN, with Löwdin's projections of the states", "program": "our DFT code", "known_error": "In our tests on 61 crystals, our DFT code and VASP agreed within 0.05 eV on a centre and 1 point on a share nine times in ten, but another choice of orbitals often changes a share by 10 to 60% of itself, and typically moves a centre by 0.1 eV, or by 0.3 for an early metal's d and 0.7 for a metal's p."}, "notes": ["Our DFT code projects the states on free atoms' orbitals, made orthogonal by Löwdin's method, and our own script averages over energy, so counts and shares are approximate.", "A shell's centre is the mean energy of the middle 80% of its filled states, over all its element's atoms, and its marks are the means around their 10% and 90% points. Its count includes its share of the bonds, so a formally empty shell has one too.", "Energies are from the Fermi level, and states are counted down to −12 eV, or −17 for Ga 4s and Ga 4p. A shell may have gaps between its marks, so its centre is a mean and needn't be a level. Weight in a distant band can pull a mark far out, and the centre too.", "Densities of states are of both spins, and are converged to about 5%, except beside narrow peaks and in dips. Those at the Fermi level are averaged over about 0.1 eV, so beside a steep edge they take in its tail.", "The rest of the states lies in shells that aren't named, such as most elements' outer s, or in no orbital, as between the atoms. Most metals' empty p shells aren't projected on, so their neighbours' counts and shares take in part of that weight."], "values": {"filled_shells": {"Cu 3d": {"electrons_per_atom": 9.7, "centre_eV": -4.21, "lower_mark_eV": -5.3, "upper_mark_eV": -3.2}, "Ga 4s": {"electrons_per_atom": 1.2, "centre_eV": -6.12, "lower_mark_eV": -10.0, "upper_mark_eV": -1.4}, "Ga 4p": {"electrons_per_atom": 2.0, "centre_eV": -4.23, "lower_mark_eV": -9.1, "upper_mark_eV": -0.9}}, "states_at_the_fermi_level_per_eV_per_atom": 0.27, "mean_states_per_eV_per_atom_in_ranges_from_the_fermi_level": {"−1.5 to 0 eV": 0.26, "−0.3 to 0 eV": 0.35, "0 to 0.3 eV": 0.3, "0 to 1.5 eV": 0.36}, "shares_at_the_fermi_level_percent": {"Ga 4p": 58, "Ga 4s": 26, "Cu 3d": 10, "the rest": 6}, "states_at_the_fermi_level_per_eV_per_atom_of_its_element": {"Cu 3d": 0.093, "Ga 4s": 0.099, "Ga 4p": 0.22}}, "structure": {"cell": {"a": 8.583}, "sites": [["Cu", "12e", 0.3458, 0, 0], ["Ga", "12d", 0.25, 0, 0.5], ["Ga", "16f", 0.1652, 0.1652, 0.1652]], "relaxed_in": "r²SCAN", "starting_structure": "a calculated one from the Alexandria database"}, "ground_state": {"method": "r²SCAN", "program": "our DFT code", "energy_above_hull_meV_per_atom": 84, "magnetic_order": "none"}, "notes_on_the_results": {"notes": ["Within 1.5 eV of the Fermi level the density of states, per eV and atom and averaged over about 0.1 eV, is highest (0.44) at +1.10 eV. Within 1.5 eV of the Fermi level it is lowest (0.17) at −0.85 eV."]}, "run_times": {"this_property": ["Our DFT code, r²SCAN single point with density of states (20 atoms, 6×6×6 k-mesh, 11×11×11 k-mesh for the density of states): 38 s on 16 vCPUs (Intel Xeon)."]}}